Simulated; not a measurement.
{"formula": "LaTmO3", "space_group": "Pnma", "property": "point defect", "of": {"defect": "Zr on La's site"}, "method": {"name": "HSE06 supercell at one k-point, with the atoms held where r²SCAN left them after a search in PBEsol, and corrected for its size", "program": "VASP 6.6.1, with our DFT code for the band gap and the permittivities, and pydefect 0.10.1 for the correction"}, "notes": ["Charges from +1 to −3 were calculated, in a supercell of 80 atoms whose images lie 11.7 Å apart. There, at one mean-value k-point, away from Γ, VASP relaxed 21 defect structures with PBEsol, and then, with r²SCAN, the best at each charge that the defect held. A relaxation stops, often at its first step in the second functional, once it is predicted to gain under 4 meV more in the first or 8 meV in the second, and that gain is counted. One that runs out of steps may have up to 50 meV left. The size correction (after Kumagai and Oba) uses a static permittivity of 27 to 38 by axis.", "Where Zr has a partly filled d or f shell, its levels are less sure, since its structures and spins come from semilocal functionals, and a hybrid too can misplace such a shell. Much of the conduction-band bottom lies on La, whose 4f levels r²SCAN misplaces, so the defect's levels are less sure than usual.", "Each charge's spin was chosen at a k-point that splits degenerate levels, and in PBEsol unless another came close there, so a higher one may be the true one. Only the nearest neighbours are listed, so longer bonds may be left out.", "The remaining notes are on the crystal's structure and ground state.", "Tm is calculated as trivalent, with its 4f electrons held in the core, so their moment and levels are left out. Its PAW file is pslibrary's, regenerated with an added f projector that was set by agreement with VASP.", "Tm's empty 4f level may really lie below the conduction band, and narrow the gap.", "The gap in r²SCAN is usually too narrow, unless a real 4f level lies inside it."], "caution": "Some of these results are doubtful; see the notes after them.", "structure": {"cell": {"a": 6.017, "b": 8.394, "c": 5.828}, "sites": [["La", "4c", 0.0487, 0.25, 0.4854], ["Tm", "4a", 0, 0, 0], ["O", "4c", 0.4485, 0.25, 0.6212], ["O", "8d", 0.196, 0.5645, 0.6944]], "relaxed_in": "r²SCAN", "starting_structure": "a calculated one from the Materials Project"}, "values": {"host_band_gap_eV": 6.45, "stable_charges": null, "transition_levels": [{"charges": "+1/0", "above_valence_band_eV": 4.98, "below_conduction_band_eV": 1.47}, {"charges": "0/-2", "above_valence_band_eV": null, "below_conduction_band_eV": null}, {"charges": "-2/-3", "above_valence_band_eV": 5.77, "below_conduction_band_eV": 0.68}]}, "ground_state": {"method": "r²SCAN", "program": "our DFT code", "energy_above_hull_meV_per_atom": 0, "magnetic_order_without_4f_moments": "none"}, "notes_on_the_results": {"notes": ["VASP then ran HSE06 on five of the defect's structures and on the perfect cell, with the atoms held. Those are the states that were stable in r²SCAN or might become so, with any other spin that lay lowest in PBEsol but that neither of the two could hold, and the hybrid hasn't tested any other charge. The valence-band top is the perfect cell's highest level, moved by r²SCAN's step from its k-point to the true top, and the gap of 6.4 eV is HSE06's by our DFT code. The 4f electrons of Tm are held in the core, so any band edge, level or trapping that they would bring is left out.", "The study in r²SCAN has these doubts. The closed shell at a charge of −1 came out unstable beside a stable open one, from whose structure it wasn't started. So a lower form or spin of it may have been missed, and its energy and levels aren't settled. The hybrid ran only on its structures, so a level beside a charge of −1 isn't settled here either.", "As the Fermi level rises through the gap, the defect's charge seems to go from +1 to 0, then −2, then −3. (+1/0) lies 4.98 eV above the valence-band top and 1.47 eV below the conduction-band bottom. (0/−2) isn't settled, and came out 5.29 eV above the valence-band top and 1.16 eV below the conduction-band bottom. It takes more than one electron at once (negative U), and there the charge −1 lies 0.28 eV higher. (−2/−3) lies 5.77 eV above the valence-band top and 0.68 eV below the conduction-band bottom.", "Counting from the valence-band top, the study from r²SCAN's energies, in the same gap, has (+1/0) at 4.94 eV; (0/−2) at 5.25 eV; (−2/−3) at 5.73 eV. Not all of that study's levels are settled.", "At a charge of +1, it has 6 O at 2.06 to 2.30 Å, where La had 6 O at 2.37 to 2.77 Å (of which 1 O is now 3.46 Å away), and lies 0.4 Å off the site. At a charge of 0, with one unpaired electron and 84% of the atoms' spin on one Zr, it has 6 O at 2.10 to 2.45 Å, where La had 6 O at 2.37 to 2.77 Å (of which 1 O is now 3.60 Å away), and lies 0.4 Å off the site. At a charge of −2, with one unpaired electron and 72% of the atoms' spin on one Zr, it has 3 O at 2.06 to 2.10 Å, where La had 6 O at 2.37 to 2.77 Å (of which 3 O are now 3.89 to 3.94 Å away), and lies 0.7 Å off the site, and 3 O atoms have moved 0.7 to 0.8 Å away from the defect's site. At a charge of −3, it has 3 O at 2.07 to 2.14 Å, where La had 6 O at 2.37 to 2.77 Å (of which 3 O are now 3.86 to 4.11 Å away), and lies 0.8 Å off the site, and 3 O atoms have moved 0.6 to 0.8 Å away from the defect's site.", "HSE06 often makes so wide a gap too narrow, by a few tenths of an eV or, in the widest, by over 2 eV, so levels may lie further from one edge or both than is given, and one just inside the true gap may be missed.", "The remaining notes are on the crystal's structure and ground state.", "Learned potentials relaxed some other structures of this formula and put them higher, and DFT didn't calculate them, so one may still be lower."], "on_the_method": {"known_error": "Twenty donors' levels were 0.13 eV from measured ones on average, but the eight deeper than 0.1 eV were 0.3 off and the worst 1.2."}}, "run_times": {"this_property": ["Our DFT code, r²SCAN single point (20 atoms, 36 k-points): 16 s on 4 vCPUs (Intel Xeon Platinum 8259CL).", "Our DFT code, HSE06 single point with band energies (20 atoms, 24 k-points, bands at 2 k-points): 2.2 min on 16 vCPUs (Intel Xeon).", "Our DFT code, r²SCAN single point with band energies (20 atoms, 64 k-points, bands at 4 k-points): 24 s on 4 vCPUs (Intel Xeon 6975P-C).", "Our DFT code, r²SCAN DFPT Γ-point phonons, permittivity and Born charges with their ground state (20 atoms, 36 k-points, 144-point k-mesh for the field's response in a reduced basis): 3.9 min on 16 vCPUs (AMD EPYC).", "pydefect, finite-size charge corrections, 25 runs: 2 to 3 s each on 4 vCPUs (AMD EPYC), summing to 60 s.", "Its runs, timed or not, include those on the perfect crystal, and the semilocal search for the defect's structures."]}}